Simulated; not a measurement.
{"formula": "NaFeO2", "space_group": "Pna2_1", "property": "relaxed structure and ground state", "method": {"name": "rVV10", "program": "VASP 6.6.1", "in_general": "The crystal is relaxed with density functional theory in VASP, a plane-wave PAW code, using rVV10, a nonlocal van der Waals functional, with spin. DFT starts from a learned potential's guess (PET-MAD or PET-OMat) where that lies near the starting structure, and from the starting structure too where the guess goes far. A few collinear magnetic orders are tried wherever a moment survives, and the relaxation keeps the starting symmetry unless such an order lowers it. All this is at 0 K, for perfectly ordered crystals, without zero-point energy, spin–orbit coupling or a Hubbard U. VASP gives the energies, forces and stresses, and our own optimiser moves the atoms and the cell, with the stress corrected for the finite cutoff.", "caveats": ["This functional's exchange is a GGA's, which makes a magnetic insulator's gap far too narrow, or closes it. In our test rev-vdW-DF2 gave NiCl₂ 1.0 eV, where HSE06 gave 4.2."]}, "notes": ["This functional's exchange is a GGA's, which makes a magnetic insulator's gap far too narrow, or closes it. In our test rev-vdW-DF2 gave NiCl₂ 1.0 eV, where HSE06 gave 4.2."], "values": {"volume_Å3_per_atom": 13.66, "density_g_per_cm3": 3.37, "formation_energy_eV_per_atom": -1.664, "band_gap_eV": 1.47, "least_direct_gap_eV": 1.49, "magnetic_order": "antiferromagnetic", "net_spin_moment_μB_per_formula_unit": 0.0, "largest_atomic_spin_moment_μB": 3.2}, "structure": {"cell": {"a": 5.706, "b": 7.044, "c": 5.436}, "sites": [["Na", "4a", 0.0791, 0.1227, 0], ["Fe", "4a", 0.0695, 0.6272, 0.0104], ["O", "4a", 0.0454, 0.5883, 0.3496], ["O", "4a", 0.1141, 0.1607, 0.4266]], "relaxed_in": "rVV10", "starting_structure": "a measured one from the Crystallography Open Database", "before_relaxation": {"space_group": "Pna2_1", "cell": {"a": 5.672, "b": 7.136, "c": 5.377}, "sites": [["Na", "4a", 0.084, 0.151, 0], ["Fe", "4a", 0.062, 0.63, 0.011], ["O", "4a", 0.043, 0.584, 0.35], ["O", "4a", 0.12, 0.153, 0.438]]}}, "measured": ["Measured at an unlisted temperature: a = 5.672 Å, b = 7.136 Å and c = 5.377 Å (Bertaut et al., Journal de physique, 1964; COD 1008191). The relaxed volume is 0.4% larger. In the measured cell, the relaxed fractional coordinates put every atom within 0.21 Å of its measured place."], "notes_on_the_results": {"notes": ["Relaxed NaFeO₂: space group Pna2_1, 16 atoms in the primitive cell, 13.66 Å³ per atom, 3.37 g/cm³", "Neighbours: Na has 4 O (2 at 2.31, 1 at 2.32 and 1 at 2.34 Å) [NaO₄ tetrahedron, angles 105 to 124°; 1 more O at 3.14 Å]. Fe has 4 O (2 at 1.87 and 2 at 1.88 Å) [FeO₄ tetrahedron]. O1 has 2 Fe at 1.87 Å (127° apart) and 2 Na at 2.31 Å. O2 has 2 Fe at 1.88 Å (125° apart) and 2 Na at 2.32 and 2.34 Å. The shortest Na–Fe distance is 3.30 Å, Fe–Fe 3.34 Å and Na–Na 3.35 Å.", "DFT ends in this structure both from the starting structure and from a learned potential's guess.", "Formation energy: −1.664 eV per atom, from bcc Na (space group Im-3m), ferromagnetic bcc Fe (space group Im-3m) and O₂ molecules.", "Magnetism: antiferromagnetic, with no net moment. Spins are opposed in all of the Fe–Fe pairs at 3.34 Å. The spins form alternating (010) layers, 1.8 Å apart. The moments within atomic spheres, whose radii are about 0.4 of each atom's shortest bond and so grow with it, are Fe ±3.20 μB.", "This is the lowest state found from 14 collinear starts. On the structure relaxed from parallel spins, rougher runs with fewer k-points give the states these energies in meV per Fe, by the share of Fe–Fe pairs that are opposed: this order (all at 3.36 Å, all at 3.39 Å and all at 6.14 Å), −563; all at 3.36 Å, half at 3.39 Å and half at 6.14 Å, −443; half at 3.36 Å, all at 3.39 Å and none at 6.14 Å, −441; half at 3.36 Å, all at 3.39 Å and all at 6.14 Å, −441; parallel, 0. With each relaxed and with the full k-points, this state lies 623 meV per Fe below parallel spins. The list leaves out further states, from −312 up.", "Band gap (rVV10): 1.47 eV, indirect, from the zone-boundary point k = (0, 0.5, 0.5) to the zone-boundary point k = (0.5, 0.5, 0.5). The least direct gap is 1.49 eV, at the zone-boundary point k = (0.5, 0.5, 0.5). Here k is in the reciprocal axes of the conventional cell."]}, "run_times": {"this_calculation": ["VASP, rVV10 single point, 25 runs: from 48 s (16 atoms, 36 k-points, spin-polarised, light settings) to 5.7 min (32 atoms, 3×3×3 k-mesh, spin-polarised, light settings) on 32 vCPUs, summing to 62 min.", "The learned potential PET-OMat, finite-difference Hessian to precondition DFT's relaxation, 3 runs (16 atoms): 10 to 11 s each on 4 vCPUs (AMD EPYC), summing to 32 s.", "VASP, rVV10 relaxation, 3 runs (16 atoms, spin-polarised): from 4.9 min (48 k-points, 3 steps) to 8.3 min (36 k-points, 7 steps) on 32 vCPUs (AMD EPYC), summing to 20 min.", "VASP, rVV10 single point with band energies (16 atoms, 96 k-points, bands at 137 k-points, spin-polarised): 11 min on 32 vCPUs (Intel Xeon).", "Together these used 50 vCPU-hours."]}}